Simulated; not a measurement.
{"material": "amorphous SiO₂/largely crystalline HfO₂ with an oxide layer of W, at 10.9×10¹⁴ cations/cm²", "family": "thinner and thicker dipole layers between amorphous silica and largely crystalline hafnia", "design": {"dopant": "W", "codopant": null, "share": 50, "cations": 12}, "added_cations_1e14_per_cm2": {"W": 10.88}, "method": "Learned potentials made this structure. NEP89 quenched the two films, and PET-MAD relaxed them, and then, with every mass set to 25 u, melted the middle of the stack at 5000 K, held it at 3200 K for 4.5 ps, cooled it to 1400 K in 9 ps and then to 100 K, and relaxed it. r²SCAN at 500 eV (PAW, Γ point, dipole correction) then relaxed it for up to 12 steps, towards 0.12 eV/Å. Atoms tagged 0 stayed where the potentials put them, and those tagged 2 moved as one body. The undoped stacks' and crystalline oxides' values were calculated beforehand in the DFT code, with the same PAW files. A threshold shift is the vacuum step of a blank, which is the same stack with a layer of HfO₂, less this stack's. Each film's order is measured by the strongest Bragg peak of its outermost 12 cations, which is 1 in a perfect crystal. With only that many atoms, even a glass has a sizeable peak by chance. They are mostly atoms that are held during the melt, so either film can be less ordered nearer the layer. A cell counts only if a chain of bonds to oxygen joins the silica to the hafnia. By our own rule, a bond is within 1.25 times the sum of two covalent radii, or 3.1 Å for Ag, Cd, Hg, Tl, Pb, Bi and Po. This test wasn't applied to the blank's cells, or to those of the check against measurements. The blank's layer has as many cations as this one. What HSE06 adds to the blank is taken from a blank with eight.", "check_against_measurements": "At this dose the method failed its check. With La, Al and Y, mean shifts from the blank were 0.37 V off, where predicting no shift gives 0.29, though the three came out in the measured order. From the stack with no layer, which wasn't the check's zero, they were 0.20 V off. The measured values were interpolated or scaled from other doses, and the other elements and quantities are unchecked at this one. No measured shift was compared for W.", "limits": "There is no silicon channel, gate metal or fixed charge, and the layer was put at the interface by hand. The potentials have no explicit long-range electrostatics. PET-MAD's energies favour large dipoles more than r²SCAN's do, so it probably exaggerates differences between layers. The slab's free faces can set its gap. The melt's height is fixed by an assumed volume for each oxide, which the added thickness mostly repeats.", "zero_of_the_shifts": "The blank only adds HfO₂ to HfO₂, which should shift nothing, yet its vacuum step lies 0.41 ± 0.05 V from that of the stack with no layer, for an unknown cause. So the zero of these shifts is unsure by about that much, and those from the blank were mostly more negative than the measured ones. This layer's mean shift is negative from the blank and positive from the stack with no layer, so the calculation doesn't show which way it moves a threshold.", "threshold_shift_of_all_cells_V": {"mean": -0.392, "standard_error": 0.086, "cells": 108, "mean_from_the_stack_with_no_layer": 0.01}, "r2SCAN": {"vacuum_step_hafnia_less_silica_eV": -0.524, "slab_gap_eV": 2.36, "highest_filled_state_shares": {"O": 0.95, "Si": 0.0, "Hf": 0.05, "W": 0.0}, "lowest_empty_state_shares": {"O": 0.37, "Si": 0.0, "Hf": 0.04, "W": 0.59}, "threshold_shift_V": -1.468, "largest_force_left_eV_per_angstrom": 0.076, "dopants": {"W": {"effective_coordination_number": 4.63, "oxygen_bond_angstrom": 1.844, "share_of_its_oxygens_on_Si": 0.17, "share_of_its_oxygens_on_Hf": 0.38}}, "strongest_Bragg_peak_of_the_outermost": {"Hf": 1.0, "Si": 0.58}, "fewest_bonds_to_cut_to_part_the_films": 5, "Si_O_Si_bridges": 44, "oxygens_on_one_Si": 8, "O_O_bonds": 0}, "structure_from_the_learned_potentials": {"cell_angstrom": [10.5, 10.5, 34.0], "elements": "O O Si O Si Si Si O O O O Si O O O O O O O Si O Si O Si O Si Si O O Si O Si O O O O O Si O O Si O Si Si O O Si O O O O Si Si O O O Si O Si O O O O O O O O Si O Si Si O Hf O O Hf O Hf O O Hf O Hf O O O O O Hf Hf O O Hf O O O O Hf O O Hf O O O O O O O Hf Hf O O O O Hf O Hf O Hf Hf O O Hf Hf Hf O O Hf O O Hf O Hf O O O O Hf O Hf O O O O O O W O O O O O O O O O W O O O O O O O O O O O O O O W O O W W O W W W W O O O W O O O O W O W", "tags": "011100011011011010010101011011011011110001000101111110110001100010011101221111111222212112211211212112111122122121222221122211212222211122112121111111111111111111111111111111111111111111111111", "positions_angstrom": [[1.367, 3.552, 9.44], [10.001, 4.324, 11.32], [6.728, 5.124, 9.945], [6.89, 4.071, 15.546], [2.68, 0.043, 7.644], [1.785, 3.06, 7.943], [7.221, 2.867, 6.328], [5.151, 7.196, 13.154], [8.855, 8.694, 11.16], [1.906, 1.447, 7.876], [4.518, 9.852, 13.475], [5.427, 7.528, 11.582], [5.672, 4.278, 9.031], [7.828, 0.173, 18.676], [6.4, 8.791, 11.614], [3.459, 10.0, 8.99], [8.397, 9.754, 15.927], [0.466, 3.497, 7.018], [2.461, 7.602, 8.97], [9.726, 5.073, 17.282], [6.526, 1.433, 5.927], [1.271, 7.462, 13.111], [8.234, 2.994, 7.68], [7.575, 9.655, 10.959], [9.153, 5.465, 6.95], [8.576, 4.267, 12.144], [7.809, 1.396, 13.034], [6.089, 9.77, 7.161], [7.631, 0.629, 11.597], [4.782, 0.936, 13.894], [8.081, 5.749, 9.269], [10.447, 8.847, 11.164], [1.332, 1.472, 13.61], [5.876, 3.805, 6.541], [5.533, 2.146, 17.035], [0.713, 7.487, 11.594], [5.889, 6.267, 10.736], [0.758, 3.329, 10.979], [10.291, 7.312, 8.264], [7.688, 7.738, 7.739], [4.943, 3.433, 7.852], [0.103, 1.864, 11.334], [8.811, 6.591, 8.071], [9.366, 3.856, 6.798], [3.839, 0.305, 6.497], [3.958, 8.139, 11.099], [5.399, 0.698, 6.893], [1.983, 3.511, 12.056], [8.217, 2.944, 12.975], [8.571, 5.503, 13.228], [9.94, 6.005, 18.656], [1.383, 4.481, 15.455], [9.659, 5.832, 14.389], [5.242, 8.067, 8.951], [7.344, 4.227, 11.109], [2.46, 3.471, 14.791], [3.756, 8.474, 9.522], [8.5, 3.417, 5.409], [6.584, 8.789, 8.328], [3.902, 1.996, 13.025], [0.246, 4.619, 14.304], [1.533, 9.385, 7.348], [3.312, 3.668, 7.641], [7.314, 9.8, 9.377], [6.389, 1.196, 13.808], [0.505, 9.265, 9.741], [5.182, 1.82, 8.084], [0.1, 0.957, 12.712], [9.229, 0.824, 13.597], [2.437, 2.642, 13.371], [1.046, 8.33, 8.527], [0.339, 9.979, 12.192], [8.462, 9.533, 27.057], [4.964, 0.468, 28.584], [2.321, 3.404, 22.372], [1.492, 10.499, 23.384], [0.923, 8.998, 15.669], [5.181, 5.158, 23.32], [8.445, 9.289, 24.903], [10.23, 9.368, 22.97], [10.381, 2.603, 24.538], [10.21, 5.401, 26.775], [1.458, 4.282, 27.061], [3.212, 0.145, 26.772], [3.211, 5.392, 26.766], [1.313, 1.314, 24.77], [10.212, 0.15, 26.764], [5.14, 3.927, 24.847], [1.419, 5.181, 23.148], [6.712, 6.868, 28.157], [1.46, 0.467, 28.585], [1.396, 6.772, 24.511], [8.541, 0.004, 23.117], [1.458, 2.909, 28.535], [3.294, 5.941, 23.168], [5.107, 0.471, 18.901], [4.957, 2.91, 28.539], [8.502, 5.164, 23.218], [3.21, 2.866, 26.579], [4.637, 3.985, 21.611], [6.793, 2.638, 24.512], [8.459, 5.72, 28.591], [3.013, 9.106, 23.15], [3.098, 9.161, 20.364], [5.124, 6.687, 24.716], [1.349, 9.218, 24.986], [10.211, 8.123, 26.578], [6.711, 8.122, 26.574], [6.793, 7.889, 24.49], [10.212, 6.871, 28.163], [4.961, 5.719, 28.58], [3.214, 0.989, 22.632], [10.212, 2.874, 26.577], [6.894, 3.906, 22.956], [3.212, 6.865, 28.154], [3.211, 8.118, 26.57], [10.213, 1.617, 28.159], [6.713, 0.149, 26.767], [6.712, 1.615, 28.162], [4.835, 10.134, 22.894], [8.599, 1.52, 24.394], [8.463, 0.467, 28.585], [1.461, 9.532, 27.056], [3.212, 1.615, 28.163], [10.225, 7.916, 24.451], [4.99, 8.131, 22.06], [8.461, 8.162, 28.531], [3.272, 7.658, 24.497], [4.961, 8.16, 28.528], [8.463, 2.909, 28.533], [4.961, 4.277, 27.06], [6.712, 5.396, 26.769], [8.462, 4.284, 27.063], [10.204, 6.413, 22.624], [6.047, 0.99, 23.782], [6.839, 6.459, 22.796], [1.464, 8.161, 28.529], [4.963, 9.531, 27.056], [5.023, 9.215, 24.784], [4.607, 4.8, 19.563], [1.464, 5.72, 28.586], [1.184, 4.186, 24.853], [6.706, 2.87, 26.582], [3.67, 8.079, 15.588], [0.04, 1.384, 22.471], [5.605, 9.718, 16.607], [6.685, 0.882, 19.93], [8.083, 1.868, 16.71], [2.082, 5.919, 15.807], [0.204, 0.842, 16.739], [3.293, 4.956, 17.979], [3.875, 2.864, 19.596], [10.112, 3.777, 22.832], [0.549, 4.205, 16.849], [4.95, 5.836, 15.954], [10.476, 7.174, 14.013], [0.399, 2.836, 21.178], [8.528, 4.017, 24.936], [7.783, 0.768, 21.4], [0.721, 4.714, 20.854], [5.946, 4.63, 18.111], [8.561, 7.592, 20.743], [4.075, 7.429, 18.274], [1.714, 8.035, 18.023], [5.988, 6.324, 20.233], [7.064, 9.09, 22.778], [2.064, 8.895, 13.437], [8.532, 6.723, 24.613], [9.726, 2.52, 20.0], [9.247, 5.938, 15.969], [1.847, 1.9, 20.503], [1.128, 9.682, 17.19], [2.657, 6.63, 13.308], [6.839, 2.526, 19.428], [4.621, 0.502, 17.112], [3.587, 2.417, 21.337], [3.334, 6.197, 20.397], [2.595, 7.689, 19.658], [6.513, 7.763, 21.142], [3.602, 6.335, 16.835], [8.928, 0.319, 17.128], [10.058, 9.493, 18.172], [5.129, 1.172, 21.272], [0.93, 7.39, 20.467], [9.815, 6.287, 20.5], [8.546, 4.124, 17.772], [2.818, 0.007, 17.436], [6.429, 9.186, 20.132], [4.101, 1.028, 15.341], [6.915, 3.436, 17.11], [8.65, 5.053, 21.046], [3.733, 8.206, 13.852]]}, "structure_after_r2SCAN": {"cell_angstrom": [10.5, 10.5, 34.0], "elements": "O O Si O Si Si Si O O O O Si O O O O O O O Si O Si O Si O Si Si O O Si O Si O O O O O Si O O Si O Si Si O O Si O O O O Si Si O O O Si O Si O O O O O O O O Si O Si Si O Hf O O Hf O Hf O O Hf O Hf O O O O O Hf Hf O O Hf O O O O Hf O O Hf O O O O O O O Hf Hf O O O O Hf O Hf O Hf Hf O O Hf Hf Hf O O Hf O O Hf O Hf O O O O Hf O Hf O O O O O O W O O O O O O O O O W O O O O O O O O O O O O O O W O O W W O W W W W O O O W O O O O W O W", "tags": "011100011011011010010101011011011011110001000101111110110001100010011101221111111222212112211211212112111122122121222221122211212222211122112121111111111111111111111111111111111111111111111111", "positions_angstrom": [[1.367, 3.552, 9.44], [10.116, 4.197, 11.428], [6.75, 5.109, 9.968], [7.46, 3.547, 15.682], [2.68, 0.043, 7.644], [1.785, 3.06, 7.943], [7.221, 2.867, 6.328], [5.18, 7.045, 13.099], [8.899, 8.534, 11.07], [1.906, 1.447, 7.876], [4.633, 9.638, 13.631], [5.417, 7.482, 11.549], [5.672, 4.278, 9.031], [8.319, -0.507, 18.692], [6.441, 8.702, 11.599], [3.459, 10.0, 8.99], [8.997, 9.19, 15.979], [0.466, 3.497, 7.018], [2.461, 7.602, 8.97], [10.23, 4.689, 17.41], [6.526, 1.433, 5.927], [1.314, 7.436, 13.204], [8.234, 2.994, 7.68], [7.636, 9.536, 10.942], [9.153, 5.465, 6.95], [8.674, 4.18, 12.232], [7.92, 1.251, 13.068], [6.089, 9.77, 7.161], [7.799, 0.462, 11.644], [4.948, 0.712, 14.036], [8.081, 5.749, 9.269], [10.487, 8.754, 11.167], [1.474, 1.322, 13.591], [5.876, 3.805, 6.541], [6.141, 1.613, 17.173], [0.794, 7.442, 11.658], [5.83, 6.233, 10.672], [0.862, 3.218, 11.004], [10.291, 7.312, 8.264], [7.688, 7.738, 7.739], [4.943, 3.433, 7.852], [0.215, 1.742, 11.337], [8.811, 6.591, 8.071], [9.366, 3.856, 6.798], [3.839, 0.305, 6.497], [3.964, 8.142, 11.097], [5.399, 0.698, 6.893], [2.173, 3.295, 12.001], [8.186, 2.805, 12.879], [8.803, 5.236, 13.475], [10.514, 5.483, 18.85], [1.85, 4.299, 15.474], [9.946, 5.649, 14.56], [5.242, 8.067, 8.951], [7.441, 4.364, 11.202], [2.79, 3.243, 14.708], [3.756, 8.474, 9.522], [8.5, 3.417, 5.409], [6.584, 8.789, 8.328], [4.073, 1.69, 13.067], [0.689, 4.614, 14.379], [1.533, 9.385, 7.348], [3.312, 3.668, 7.641], [7.314, 9.8, 9.377], [6.55, 0.962, 13.879], [0.505, 9.265, 9.741], [5.182, 1.82, 8.084], [0.203, 0.857, 12.73], [9.368, 0.816, 13.671], [2.637, 2.42, 13.318], [1.046, 8.33, 8.527], [0.328, 9.848, 12.254], [9.116, 8.72, 27.234], [5.618, -0.345, 28.761], [2.952, 2.66, 22.507], [2.131, 9.743, 23.554], [1.412, 8.204, 15.978], [5.825, 4.386, 23.505], [9.089, 8.51, 25.058], [10.868, 8.622, 23.142], [11.02, 1.828, 24.71], [10.864, 4.588, 26.952], [2.112, 3.468, 27.238], [3.866, -0.668, 26.95], [3.865, 4.579, 26.943], [1.937, 0.529, 24.949], [10.866, -0.663, 26.942], [5.79, 3.14, 25.015], [2.061, 4.422, 23.352], [7.366, 6.055, 28.334], [2.114, -0.346, 28.762], [2.047, 5.991, 24.707], [9.164, -0.767, 23.24], [2.112, 2.096, 28.712], [3.938, 5.178, 23.329], [5.692, -0.207, 18.924], [5.611, 2.097, 28.716], [9.137, 4.395, 23.406], [3.864, 2.053, 26.756], [5.275, 3.235, 21.767], [7.439, 1.859, 24.683], [9.113, 4.907, 28.768], [3.662, 8.36, 23.363], [3.664, 8.6, 20.664], [5.769, 5.904, 24.897], [1.985, 8.434, 25.151], [10.865, 7.31, 26.755], [7.365, 7.308, 26.751], [7.44, 7.115, 24.668], [10.866, 6.058, 28.34], [5.616, 4.906, 28.757], [3.848, 0.262, 22.777], [10.866, 2.061, 26.754], [7.541, 3.136, 23.133], [3.866, 6.052, 28.331], [3.866, 7.305, 26.747], [10.867, 0.804, 28.336], [7.367, -0.664, 26.944], [7.366, 0.802, 28.34], [5.459, 9.38, 23.05], [9.241, 0.746, 24.506], [9.117, -0.346, 28.762], [2.115, 8.719, 27.233], [3.866, 0.802, 28.34], [10.87, 7.153, 24.626], [5.616, 7.383, 22.2], [9.115, 7.349, 28.708], [3.921, 6.878, 24.682], [5.615, 7.347, 28.705], [9.118, 2.096, 28.71], [5.615, 3.464, 27.237], [7.366, 4.583, 26.946], [9.116, 3.471, 27.24], [10.848, 5.662, 22.833], [6.699, 0.228, 23.899], [7.469, 5.698, 22.971], [2.118, 7.348, 28.706], [5.617, 8.718, 27.234], [5.682, 8.437, 24.937], [5.228, 4.146, 19.724], [2.118, 4.906, 28.764], [1.846, 3.388, 25.021], [7.36, 2.057, 26.759], [4.045, 7.725, 15.662], [0.708, 0.65, 22.611], [6.067, 9.352, 16.439], [7.266, 0.166, 20.043], [8.695, 1.318, 16.848], [2.775, 5.544, 15.93], [0.778, 0.208, 16.8], [4.015, 4.577, 18.098], [4.452, 2.233, 19.718], [10.757, 3.032, 23.004], [1.059, 3.923, 16.857], [5.71, 5.663, 16.211], [10.519, 7.091, 14.093], [1.036, 2.102, 21.335], [9.175, 3.224, 25.107], [8.406, -0.028, 21.478], [1.338, 3.993, 21.002], [6.566, 4.01, 18.286], [9.208, 6.896, 21.002], [4.619, 7.111, 18.443], [2.224, 7.503, 18.348], [6.657, 5.584, 20.411], [7.691, 8.32, 22.942], [2.16, 8.81, 13.606], [9.172, 5.939, 24.798], [10.355, 1.769, 20.169], [9.653, 5.624, 16.18], [2.479, 1.169, 20.625], [1.661, 9.078, 17.398], [2.664, 6.53, 13.401], [7.452, 1.823, 19.599], [5.125, 0.038, 17.186], [4.203, 1.691, 21.46], [4.04, 5.633, 20.517], [3.196, 7.132, 19.921], [7.159, 7.041, 21.312], [4.259, 6.004, 17.003], [9.494, -0.27, 17.215], [10.586, 9.003, 18.382], [5.729, 0.424, 21.35], [1.586, 6.7, 20.764], [10.457, 5.59, 20.721], [9.155, 3.609, 17.878], [3.346, -0.582, 17.537], [7.046, 8.441, 20.267], [4.418, 0.834, 15.543], [7.537, 2.879, 17.232], [9.296, 4.343, 21.215], [3.83, 7.997, 13.958]]}, "notes_on_the_results": {"note": "This is one small cell. Its step scatters from cell to cell by 0.6 to 1.2 V, depending on the layer, so only the mean of many is a prediction. A state's shares are as the DFT code divides it among the atoms, and another division would give other shares. In 25 of the 108 cells in the mean, cutting 3 bonds or fewer would part the two films. The other 83 have a mean shift of −0.36 ± 0.10 V."}, "run_times": ["melt and quench of 2 cells with the learned potential PET-MAD, 64 runs (192 atoms): 2,823 to 6,207 s each on 4 vCPUs (AMD EPYC, Intel Xeon).", "r²SCAN relaxation, 128 runs (192 atoms): 179 to 1,510 s each on 16 vCPUs (AMD EPYC, Intel Xeon).", "HSE06 single point, 4 runs (192 atoms): 663 to 1,367 s each on 16 vCPUs (AMD EPYC, Intel Xeon)."]}